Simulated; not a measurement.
{"formula": "YRu2AlC", "space_group": "Cmcm", "property": "Mössbauer parameters", "of": {"nucleus": "99Ru"}, "method": {"name": "r²SCAN", "program": "dft", "known_error": "In our tests its isomer shifts missed 11 measured ones by 0.06 mm/s on average, of a range of 1.9."}, "notes": ["The parameters are for atoms at rest. Velocities are for the γ ray of 89.4 keV. The coupling is eQVzz, for the excited level's tabulated quadrupole moment Q of +231 mb (Stone, IAEA, INDC(NDS)-0833, 2021).", "The isomer shift is against Ru metal, from the density at the nucleus by a straight line that is fitted to the measured shifts of 11 sites. Four of those are complex ions, which we calculated in salts of our own choice. We haven't compared this nucleus's calculated couplings with measured ones."], "values": {"sites": {"Ru": {"isomer_shift_mm_per_s": -0.06, "quadrupole_coupling_mm_per_s": -0.37, "Vzz_1e21_V_per_m2": -4.75, "asymmetry": 0.66, "Vzz_axis": "at 74° to its shortest bond (to C)"}}}, "structure": {"cell": {"a": 3.898, "b": 11.129, "c": 7.204}, "sites": [["Y", "4c", 0, 0.4517, 0.25], ["Ru", "8f", 0, 0.1624, 0.0554], ["Al", "4c", 0, 0.7281, 0.25], ["C", "4a", 0, 0, 0]], "relaxed_in": "r²SCAN", "starting_structure": "a calculated one from the Alexandria database"}, "ground_state": {"method": "r²SCAN", "program": "dft", "energy_above_hull_meV_per_atom": 36, "magnetic_order": "none"}, "notes_on_the_results": {"notes": ["By Löwdin's projections, Ru's d orbitals hold 7.34 electrons, and dxy + dx²−y² − (dxz + dyz)/2 − dz² is −0.16, with z along the axis of Vzz. These counts move charge from anions to cations, so they compare only between sites with like neighbours, and to about 0.03 electron. A positive imbalance makes Vzz more positive, but uneven p orbitals, which aren't counted, often outweigh it."]}, "run_times": {"this_property": ["r²SCAN single point with electric field gradients, 2 runs (10 atoms): 12 s (1,152 k-points) and 19 s (2,400 k-points) on 16 vCPUs (AMD EPYC).", "r²SCAN single point (10 atoms, 540 k-points): 33 s on 4 vCPUs (Intel Xeon).", "Together these used 10 vCPU-minutes."]}}